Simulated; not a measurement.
{"formula": "Na2Sc2ThTe6", "space_group": "C2/m", "property": "Bader charges", "method": {"name": "r²SCAN+rVV10, with Bader's analysis of the density", "program": "our DFT code", "known_error": "In our tests on over 100 crystals, our DFT code's and VASP's mean charges of an element differed by 0.01 e in the median, and by about 0.3 e at most, in perchlorates, where our DFT code's match a calculation with all the electrons."}, "notes": ["A Bader charge is not an oxidation state: in a salt it's usually smaller, and in an alloy it also counts how the atoms share the space.", "Our own script averages the atoms' charges, and gives any maximum of the density on a bond between two like atoms of a non-metal or metalloid to those atoms.", "The values leave out spin–orbit coupling.", "The remaining notes are on the crystal's structure and ground state.", "The gap in r²SCAN+rVV10 is typically 20 to 30% too narrow, by our tests.", "With spin–orbit coupling a gap in r²SCAN+rVV10 is usually too narrow, so it needn't be nearer the real one than the gap without."], "structure": {"cell": {"a": 7.391, "b": 12.898, "c": 7.807, "beta": 107.99}, "sites": [["Na", "4g", 0, 0.1599, 0], ["Sc", "4h", 0, 0.3327, 0.5], ["Th", "2c", 0, 0, 0.5], ["Te", "4i", 0.2791, 0, 0.2694], ["Te", "8j", 0.2499, 0.1744, 0.7303]], "relaxed_in": "r²SCAN+rVV10", "starting_structure": "a calculated one from the Alexandria database"}, "values": {"mean_charges_e": {"Na": 0.85, "Sc": 1.71, "Th": 2.05, "Te": -1.2}, "mean_basin_volumes_Å3": {"Na": 10.0, "Sc": 12.0, "Th": 23.5, "Te": 47.5}}, "ground_state": {"method": "r²SCAN+rVV10", "program": "our DFT code", "energy_above_hull_meV_per_atom": 24, "magnetic_order": "none"}, "run_times": {"this_property": ["Our DFT code, r²SCAN+rVV10 single point with Bader charges (11 atoms, 5×5×5 k-mesh): 22 s on 16 vCPUs (Intel Xeon)."]}}